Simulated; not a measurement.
{"formula": "Y4Rh3Au", "space_group": "P4/mmm", "property": "relaxed structure and formation energy", "method": {"name": "r²SCAN", "program": "dft", "known_error": "On alloys and other crystals with few anions or none in our tests, it missed measured formation enthalpies by 0.05 eV per atom and volumes by 1.5% on average. Its competing phases and elements may have used any of our builds. Put on one zero, their energies agreed within 0.13 meV per atom in nine of ten, but about one magnetic run in fifty ended in another state."}, "notes": ["A learned potential took the relaxation's first steps, and DFT finished it. No distortion of lower symmetry was looked for, except any that an order of spins or orbitals brings, so the crystal may be unstable against one.", "The values with spin–orbit coupling rest on a further run, with no atom moved. All the others leave it out.", "The hull is built from a list of measured and predicted phases of these elements, in the same method. Most of those were relaxed by a learned potential and then loosely by DFT, which in a few left the potential's cell as it was.", "In our tests the cohesive energies of 22 transition metals missed by 0.4 eV per atom on average, and a compound carries its elements' errors in proportion.", "The states at the Fermi level are averaged over about 0.1 eV.", "A label such as Rh1 counts that element's sites, in the structure's order.", "The formation energy is relative to hcp Y (ferromagnetic in r²SCAN, unlike the real metal; the moments lower that metal by about 40 meV per Y atom), fcc Rh and fcc Au."], "structure": {"cell": {"a": 4.901, "c": 6.901}, "sites": [["Y", "4i", 0, 0.5, 0.2442], ["Rh", "1a", 0, 0, 0], ["Rh", "1b", 0, 0, 0.5], ["Rh", "1c", 0.5, 0.5, 0], ["Au", "1d", 0.5, 0.5, 0.5]], "relaxed_in": "r²SCAN", "before_relaxation": {"source": "a calculated one from the Alexandria database", "space_group": "P4/mmm", "cell": {"a": 4.891, "c": 7.056}, "sites": [["Y", "4i", 0, 0.5, 0.2424], ["Rh", "1a", 0, 0, 0], ["Rh", "1b", 0, 0, 0.5], ["Rh", "1c", 0.5, 0.5, 0], ["Au", "1d", 0.5, 0.5, 0.5]]}}, "values": {"formation_energy_eV_per_atom": -0.862, "energy_above_hull_meV_per_atom": 33, "cohesive_energy_eV_per_atom": 5.39, "band_gap_eV": 0.0, "states_at_fermi_level_per_eV_per_atom": 0.59, "unenhanced_sommerfeld_coefficient_mJ_per_K2_per_mol_of_atoms": 1.38, "density_g_per_cm3": 8.63, "volume_Å3_per_atom": 20.72, "magnetic_order": "none", "formation_energy_with_spin_orbit_eV_per_atom": -0.868, "band_gap_with_spin_orbit_eV": 0.0, "states_at_fermi_level_with_spin_orbit_per_eV_per_atom": 0.59, "dimensions_of_bonding": 3, "is_polar": false, "nearest_neighbours_Å": {"Y–Rh": 2.97, "Y–Au": 3.02}, "neighbours": {"Y": "6 Rh (4 at 2.97 and 2 at 3.02 Å), 2 Au at 3.02 Å and 6 Y (1 at 3.37, 4 at 3.47 and 1 at 3.53 Å)", "Rh1": "8 Y at 2.97 Å and 6 Rh (2 at 3.45 and 4 at 3.47 Å)", "Rh2": "8 Y at 3.02 Å, 2 Rh at 3.45 Å and 4 Au at 3.47 Å", "Rh3": "8 Y at 2.97 Å, 2 Au at 3.45 Å and 4 Rh at 3.47 Å", "Au": "8 Y at 3.02 Å and 6 Rh (2 at 3.45 and 4 at 3.47 Å)"}, "lowest_mixture_of_other_formulas": [{"formula": "YRh", "space_group": "Pm-3m", "share_of_atoms": 0.75, "formation_energy_eV_per_atom": -0.874, "structure_is_from": "the Materials Project"}, {"formula": "YAu", "space_group": "Cmcm", "share_of_atoms": 0.25, "formation_energy_eV_per_atom": -0.957, "structure_is_from": "the Materials Project"}], "energy_above_that_mixture_meV_per_atom": 33}, "notes_on_the_results": {"notes": ["Another structure of this formula, one built by analogy with a form of Y₄Ag₃Au, in space group P4/mmm too but with its atoms arranged differently, lies 20 meV per atom below the crystal. That structure has a formation energy of −0.881 eV per atom and 20.7 Å³ per atom, and is listed with 8 atoms in its primitive cell. On its own mesh of k-points, that structure's gap is zero in r²SCAN.", "Weak moments appear on a coarse mesh of k-points, but the finest leaves only a net 0.08 μB in its cell of 8 atoms, which counts as a trace."]}, "run_times": {"relaxation_and_ground_state": ["The learned potential PET-MAD, first guess at the structure, which DFT may not use (8 atoms): 12 s on 4 vCPUs (Intel Xeon).", "r²SCAN single point, 17 runs: from 7 s (8 atoms, 245 k-points, light settings) to 90 s (8 atoms, 490 k-points, spin-polarised) on 4 vCPUs, summing to 5.8 min.", "r²SCAN single point, 3 runs (16 atoms, 96 k-points, spin-polarised, light settings): 9 to 15 s each on 16 vCPUs (AMD EPYC), summing to 35 s.", "r²SCAN relaxation, 2 runs (8 atoms, 256 k-points, spin-polarised, 5 steps): 19 to 20 s each on 16 vCPUs (AMD EPYC).", "r²SCAN single point with band energies (8 atoms, 256 k-points, bands at 144 k-points): 19 s on 4 vCPUs (AMD EPYC).", "r²SCAN single point with density of states (8 atoms, 108 k-points, 864-point k-mesh for the density of states): 11 s on 4 vCPUs (AMD EPYC).", "r²SCAN+SOC single point with density of states (8 atoms, 108 k-points, 864-point k-mesh for the density of states): 12 s on 16 vCPUs (AMD EPYC).", "Together these used 49 vCPU-minutes."]}}